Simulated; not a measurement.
{"formula": "CaMgIn4", "space_group": "Immm", "property": "electric field gradients and quadrupole couplings", "method": {"name": "r²SCAN", "program": "dft", "known_error": "In our tests on 74 crystals, 83 quadrupole couplings of various elements lay typically 10% from the measured ones, and within 25% four times in five, though small ones can be far off."}, "notes": ["The gradients are for atoms at rest. Vzz is the tensor's principal value of largest size. A coupling is the size of eQVzz/h, for the isotope's tabulated quadrupole moment Q (Stone, IAEA, INDC(NDS)-0833, 2021).", "Spin–orbit coupling is left out, which can move the gradients at and beside In. In our tests it moved some heavy elements' by next to nothing, and Bi's in Bi₂Se₃ by over half."], "caution": "Some of these results are doubtful; see the notes after them.", "values": {"sites": {"Ca": {"Vzz_1e21_V_per_m2": 0.79, "asymmetry": 0.5, "isotope": "43Ca", "quadrupole_coupling_size_MHz": 0.783, "highest_NQR_line_MHz": 0.163}, "Mg": {"Vzz_1e21_V_per_m2": 1.03, "asymmetry": 0.85, "isotope": "25Mg", "quadrupole_coupling_size_MHz": 4.94, "highest_NQR_line_MHz": 1.34}, "In": {"Vzz_1e21_V_per_m2": 4.77, "asymmetry": 0.26, "Vzz_axis": "at 63° to its shortest bond (to In)", "isotope": "115In", "quadrupole_coupling_size_MHz": 89.0, "highest_NQR_line_MHz": 14.8}}}, "structure": {"cell": {"a": 4.707, "b": 7.502, "c": 8.91}, "sites": [["Ca", "2a", 0, 0, 0], ["Mg", "2d", 0.5, 0, 0.5], ["In", "8l", 0, 0.2016, 0.3367]], "relaxed_in": "r²SCAN", "starting_structure": "a calculated one from the Alexandria database"}, "ground_state": {"method": "r²SCAN", "program": "dft", "energy_above_hull_meV_per_atom": 43, "magnetic_order": "none"}, "notes_on_the_results": {"notes": ["By Löwdin's projections, In's p orbital along the axis of Vzz holds 0.74 electrons, and the two across it 0.83 each on average. These counts move charge from anions to cations, so they compare only between sites with like neighbours, and to about 0.03 electron. In our tests an imbalance of under 0.2 electron followed the gradient poorly.", "At Ca and Mg, a coarser mesh of k-points may change the gradient by up to a quarter, or by 0.04 × 10²¹ V/m² where it is small.", "Where the asymmetry is near 1, Vzz's sign and axis say little."]}, "run_times": {"this_property": ["r²SCAN single point with electric field gradients (6 atoms, 2,592 k-points): 19 s on 16 vCPUs (Intel Xeon).", "r²SCAN single point with electric field gradients (6 atoms, 1,215 k-points): 14 s on 4 vCPUs (AMD EPYC).", "r²SCAN single point (6 atoms, 576 k-points): 14 s on 4 vCPUs (AMD EPYC).", "Together these used 6.9 vCPU-minutes."]}}